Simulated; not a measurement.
{"formula": "CaB2S4", "space_group": "R-3", "property": "electric field gradients and quadrupole couplings", "method": {"name": "r²SCAN", "program": "dft", "known_error": "In our tests on 74 crystals, 83 quadrupole couplings of various elements lay typically 10% from the measured ones, and within 25% four times in five, though small ones can be far off."}, "notes": ["The gradients are for atoms at rest. Vzz is the tensor's principal value of largest size. A coupling is the size of eQVzz/h, for the isotope's tabulated quadrupole moment Q (Stone, IAEA, INDC(NDS)-0833, 2021). A site's number counts its element's sites in the structure's order.", "The remaining notes are on the crystal's structure and ground state.", "The gap in r²SCAN is typically 20 to 30% too narrow, by our tests."], "structure": {"cell": {"a": 8.559, "c": 20.776}, "sites": [["Ca", "3a", 0, 0, 0], ["Ca", "6c", 0, 0, 0.1886], ["B", "18f", 0.0382, 0.2197, 0.583], ["S", "18f", 0.0406, 0.2353, 0.4128], ["S", "18f", 0.0456, 0.2743, 0.9079]], "relaxed_in": "r²SCAN", "starting_structure": "a guess, made by putting other elements into another crystal's structure, and relaxing or resizing it with learned potentials"}, "values": {"sites": {"Ca1": {"Vzz_1e21_V_per_m2": -1.7, "asymmetry": 0.0, "isotope": "43Ca", "quadrupole_coupling_size_MHz": 1.68, "highest_NQR_line_MHz": 0.36}, "Ca2": {"Vzz_1e21_V_per_m2": 0.31, "asymmetry": 0.0, "isotope": "43Ca", "quadrupole_coupling_size_MHz": 0.308, "highest_NQR_line_MHz": 0.066}, "B": {"Vzz_1e21_V_per_m2": 2.53, "asymmetry": 0.22, "Vzz_axis": "at 90° to its shortest bond (to S)", "isotope": "11B", "quadrupole_coupling_size_MHz": 2.48, "highest_NQR_line_MHz": 1.25}, "S1": {"Vzz_1e21_V_per_m2": 9.5, "asymmetry": 0.26, "isotope": "33S", "quadrupole_coupling_size_MHz": 15.9, "highest_NQR_line_MHz": 8.06}, "S2": {"Vzz_1e21_V_per_m2": 8.31, "asymmetry": 0.53, "isotope": "33S", "quadrupole_coupling_size_MHz": 13.9, "highest_NQR_line_MHz": 7.3}}}, "ground_state": {"method": "r²SCAN", "program": "dft", "energy_above_hull_meV_per_atom": 41, "magnetic_order": "none"}, "notes_on_the_results": {"notes": ["By Löwdin's projections, B's p orbital along the axis of Vzz holds 0.61 electrons, and the two across it 0.84 each on average. These counts move charge from anions to cations, so they compare only between sites with like neighbours, and to about 0.03 electron. In our tests such counts followed large changes of a gradient, but not always those of about 10%.", "The remaining notes are on the crystal's structure and ground state.", "Another structure of this formula, one built by analogy with a form of CaGa₂S₄, in space group Cccm, lies 41 meV per atom below the crystal."]}, "run_times": {"this_property": ["r²SCAN single point with electric field gradients (21 atoms, 98 k-points): 5 s on 16 vCPUs (AMD EPYC).", "r²SCAN single point (21 atoms, 98 k-points): 6 s on 16 vCPUs (AMD EPYC).", "Together these used 2.9 vCPU-minutes."]}}